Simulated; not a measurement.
{"formula": "LiEuP3O9", "space_group": "P-1", "property": "relaxed structure and formation energy", "method": {"name": "r²SCAN", "program": "dft", "known_error": "On oxides and halides in our tests, it missed measured formation enthalpies by 0.07 eV per atom and volumes by 1% on average. Its competing phases and elements may have used any of our builds. Put on one zero, their energies agreed within 0.13 meV per atom in nine of ten, but about one magnetic run in fifty ended in another state."}, "notes": ["A learned potential took the relaxation's first steps, and DFT finished it. No distortion of lower symmetry was looked for, except any that an order of spins or orbitals brings, so the crystal may be unstable against one.", "The hull is built from a list of measured and predicted phases of these elements, in the same method. Most of those were relaxed by a learned potential and then loosely by DFT, which in a few left the potential's cell as it was.", "A label such as P1 counts that element's sites, in the structure's order.", "The formation energy is relative to bcc Li, distorted bcc Eu (antiferromagnetic in r²SCAN), black P (measured enthalpies usually start from red P or else from white P, which lies higher) and O₂ molecules.", "Our list of phases has no other structure of this formula, so none was compared.", "r²SCAN can make the volume of a compound of divalent Eu 5% too small.", "r²SCAN can choose the wrong magnetic order, or give one to a crystal that really has none."], "caution": "Some of these results are doubtful; see the notes after them.", "structure": {"cell": {"a": 6.779, "b": 7.193, "c": 7.378, "alpha": 83.43, "beta": 80.38, "gamma": 81.52}, "sites": [["Li", "2i", 0.0337, 0.1747, 0.1738], ["Eu", "2i", 0.4846, 0.7713, 0.849], ["P", "2i", 0.0883, 0.6144, 0.2168], ["P", "2i", 0.2712, 0.8445, 0.4421], ["P", "2i", 0.3496, 0.2852, 0.7668], ["O", "2i", 0.1244, 0.7491, 0.0492], ["O", "2i", 0.1456, 0.3555, 0.6903], ["O", "2i", 0.1499, 0.4085, 0.2039], ["O", "2i", 0.1817, 0.6711, 0.3852], ["O", "2i", 0.2085, 0.8559, 0.644], ["O", "2i", 0.2435, 0.0141, 0.3089], ["O", "2i", 0.3342, 0.1145, 0.9023], ["O", "2i", 0.4327, 0.4399, 0.8357], ["O", "2i", 0.4882, 0.2311, 0.5753]], "relaxed_in": "r²SCAN", "before_relaxation": {"source": "a guess, made by putting other elements into another crystal's structure, and relaxing or resizing it with learned potentials", "space_group": "P-1", "cell": {"a": 6.787, "b": 7.198, "c": 7.488, "alpha": 83.3, "beta": 80.94, "gamma": 81.63}, "sites": [["Li", "2i", 0.0249, 0.1864, 0.1931], ["Eu", "2i", 0.4852, 0.77, 0.8519], ["P", "2i", 0.0894, 0.617, 0.2088], ["P", "2i", 0.2748, 0.8431, 0.4366], ["P", "2i", 0.3513, 0.2845, 0.7722], ["O", "2i", 0.1276, 0.7476, 0.0403], ["O", "2i", 0.1435, 0.3507, 0.7031], ["O", "2i", 0.1508, 0.4113, 0.2005], ["O", "2i", 0.1815, 0.6762, 0.3734], ["O", "2i", 0.2173, 0.8445, 0.6369], ["O", "2i", 0.2439, 0.0185, 0.3127], ["O", "2i", 0.345, 0.1105, 0.9034], ["O", "2i", 0.4304, 0.44, 0.8423], ["O", "2i", 0.4865, 0.2348, 0.5845]]}}, "values": {"formation_energy_eV_per_atom": -2.612, "energy_above_hull_meV_per_atom": 21, "cohesive_energy_eV_per_atom": 5.43, "band_gap_eV": 0.85, "gap_is_direct": true, "least_direct_gap_eV": 0.85, "density_g_per_cm3": 3.76, "volume_Å3_per_atom": 12.48, "magnetic_order": "ferromagnetic", "kind_of_order_is_decided_in_this_method": false, "net_moment_μB_per_formula_unit": 7.0, "dimensions_of_bonding": 3, "is_polar": false, "nearest_neighbours_Å": {"P–O": 1.49, "Li–O": 1.96, "Eu–O": 2.48}, "neighbours": {"Li": "5 O (4 at 1.96 to 2.09 and 1 at 2.63 Å) [distorted LiO₅ square pyramid]", "Eu": "9 O (8 at 2.48 to 2.72 and 1 at 3.11 Å) [1 more O at 3.67 Å]", "P1, P2 and P3": "4 O at 1.49 to 1.63 Å", "O1, O3, O5 and O6": "1 P at 1.49 Å, 1 Li at 1.96 to 2.09 Å and 1 Eu at 2.56 to 2.65 Å", "O2 and O4": "2 P at 1.57 to 1.61 Å (134 to 139° apart)", "O7": "1 P at 1.50 Å, 2 Eu at 2.58 and 2.64 Å and 1 Li at 2.63 Å", "O8": "1 P at 1.49 Å and 2 Eu at 2.48 and 2.72 Å", "O9": "2 P at 1.61 and 1.63 Å (123° apart) and 1 Eu at 3.11 Å"}, "shortest_distances_of_other_pairs_Å": {"Eu–P": 3.18, "Li–Eu": 3.32, "Li–Li": 3.91}, "lowest_mixture_of_other_formulas": [{"formula": "Eu2P3O10", "space_group": "Cm", "share_of_atoms": 0.402, "formation_energy_eV_per_atom": -2.863, "structure_is_by_analogy": true}, {"formula": "LiEuP4O12", "space_group": "C2/c", "share_of_atoms": 0.321, "formation_energy_eV_per_atom": -2.566, "structure_is_from": "the Materials Project"}, {"formula": "LiPO3", "space_group": "P2/c", "share_of_atoms": 0.268, "formation_energy_eV_per_atom": -2.458}, {"formula": "P", "share_of_atoms": 0.009}], "energy_above_that_mixture_meV_per_atom": 21}, "notes_on_the_results": {"notes": ["The lowest orders that were compared lie within 1 meV per magnetic atom of each other, so in this method the crystal would order only below about 10 K, if at all, unless other pairs of spins couple more strongly.", "Through its 5 O, Li shares a face with 1 Eu, an edge with 1 Eu, and corners with 1 Eu and 5 P. Through its 9 O, Eu shares a face with 1 Li, edges with 1 Li, 2 Eu and 2 P, and corners with 1 Li and 6 P. Through its 4 O, P1 shares corners with 2 Li, 2 Eu and 2 P (P–O–P 134 to 139°). Through its 4 O, P2 shares an edge with 1 Eu, and corners with 2 Li, 1 Eu and 2 P (P–O–P 123 to 139°). Through its 4 O, P3 shares an edge with 1 Eu, and corners with 1 Li, 3 Eu and 2 P (P–O–P 123 to 134°).", "Going by its formulas, the lowest mixture of competing phases holds more trivalent Eu than the crystal does. r²SCAN binds that ion too weakly, and so puts the crystal too low against that mixture.", "The magnetic order is undecided, since the lowest states are too close to rank with confidence.", "The gap depends on the order: in r²SCAN and on the same k-points, another state, with opposed spins and no net moment, has a gap that is 0.07 eV wider.", "The band gap is direct, at Γ. Both edges of the gap belong to the majority spin. The valence bands are as high at a point near k = (0.23, −0.14, 0.15), to within 0.01 eV. r²SCAN puts europium's filled 4f states too high, so the real gap may be much wider than r²SCAN's. Here k is in the reciprocal axes of the conventional cell."]}, "run_times": {"relaxation_and_ground_state": ["The learned potential PET-OMat, first guess at the structure, which DFT may not use (28 atoms): 11 s on 4 vCPUs (AMD EPYC).", "r²SCAN single point, 24 runs (spin-polarised): from 10 s (28 atoms, 64 k-points, light settings) to 72 s (28 atoms, 128 k-points) on 16 vCPUs, summing to 12 min.", "r²SCAN relaxation (28 atoms, 60 k-points, spin-polarised, 10 steps): 1.8 min on 16 vCPUs (Intel Xeon).", "r²SCAN single point with band energies, 2 runs (28 atoms, 128 k-points, spin-polarised): 66 s (bands at 216 k-points) and 70 s (bands at 37 k-points) on 16 vCPUs (Intel Xeon).", "Together these used 4.4 vCPU-hours."]}}